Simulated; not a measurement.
{"material": "amorphous SiO₂/largely crystalline HfO₂ with an oxide layer of 75% Tc and 25% Nb", "family": "dipole layers between amorphous silica and largely crystalline hafnia", "design": {"dopant": "Nb", "codopant": "Tc", "share": 75}, "added_cations_1e14_per_cm2": {"Nb": 1.81, "Tc": 5.44}, "method": "Learned potentials made this structure. NEP89 quenched the two films, and PET-MAD relaxed them, and then, with every mass set to 25 u, melted the middle of the stack at 5000 K, held it at 3200 K for 4.5 ps, cooled it to 1400 K in 9 ps and then to 100 K, and relaxed it. r²SCAN at 500 eV (PAW, Γ point, dipole correction) then relaxed it for up to 12 steps, towards 0.12 eV/Å. Atoms tagged 0 stayed where the potentials put them, and those tagged 2 moved as one body. The undoped stacks' and crystalline oxides' values were calculated beforehand in the DFT code, with the same PAW files. A threshold shift is the vacuum step of a blank, which is the same stack with a layer of HfO₂, less this stack's. In trials with Tc alone, no chain of bonds joined the silica to the hafnia in 8 of 11 cells. The shift of such a cell is that of two separate faces with the oxide between them, and not of a bonded gate stack.", "check_against_measurements": "This method missed its check: for six elements, differences between mean shifts were 0.32 V off, where 0.25 was allowed and predicting no change gives 0.44. That supports a large change's direction, and not its size. The other quantities are unchecked. No measured shift was compared for Nb. No measured shift was compared for Tc.", "limits": "There is no silicon channel, gate metal or fixed charge, and the layer was put at the interface by hand. The potentials have no explicit long-range electrostatics. PET-MAD's energies favour large dipoles more than r²SCAN's do, so it probably exaggerates differences between layers. The slab's free faces can set its gap. The melt's height is fixed by an assumed volume for each oxide, which the added thickness mostly repeats.", "note": "This is one small glass. Its step scatters from glass to glass by 0.6 to 1.2 V, depending on the layer, so only the mean of many is a prediction. A state's shares are as the DFT code divides it among the atoms, and another division would give other shares.", "zero_of_the_shifts": "The blank only adds HfO₂ to HfO₂, which should shift nothing, yet its vacuum step lies 0.26 ± 0.05 V from that of the stack with no layer, for an unknown cause. So the zero of these shifts is unsure by about that much, and those from the blank were mostly more negative than the measured ones.", "left_out_of_the_mean_because": "the gap was under 0.2 eV", "r2SCAN": {"vacuum_step_hafnia_less_silica_eV": -2.697, "slab_gap_eV": 0.014, "highest_filled_state_shares": {"Si": 0.05, "O": 0.95, "Hf": 0.0, "Tc": 0.0, "Nb": 0.0}, "lowest_empty_state_shares": {"Si": 0.0, "O": 0.44, "Hf": 0.03, "Tc": 0.52, "Nb": 0.0}, "threshold_shift_V": 1.07, "largest_force_left_eV_per_angstrom": 0.282, "dopants": {"Nb": {"effective_coordination_number": 4.47, "oxygen_bond_angstrom": 1.894, "share_of_its_oxygens_on_Si": 0.3, "share_of_its_oxygens_on_Hf": 0.3}, "Tc": {"effective_coordination_number": 4.05, "oxygen_bond_angstrom": 1.735, "share_of_its_oxygens_on_Si": 0.08, "share_of_its_oxygens_on_Hf": 0.46}}, "Si_O_Si_bridges": 45, "oxygens_on_one_Si": 6, "O_O_bonds": 0}, "structure_from_the_learned_potentials": {"cell_angstrom": [10.5, 10.5, 32.0], "elements": "Si Si O O Si O O Si O Si Si Si O O O O Si Si O O O O Si O O O O O Si O Si O O O O O Si O Si O Si O O O O O O O O O Si O Si Si Si Si O Si O O O O O Si Si O O O O O O Si O O O O O O Hf O O O O O Hf O O Hf O Hf O O Hf O O O Hf Hf O Hf Hf O O Hf O O O O Hf Hf O Hf Hf Hf O O O O Hf O O O O O O O Hf O Hf Hf O O Hf O O O O Hf Hf Hf O Hf O O O O O Tc Nb O O O O O O O Tc Nb Tc O O O O Tc O Tc O O O Tc O O O O O O O O", "tags": "1001111011100101110100101010010110101001110001111110100011100001001110101122122121122222211111211212222112122221212111122211111121222121212111221111111111111111111111111111111111", "positions_angstrom": [[7.25, 4.181, 12.303], [10.06, 7.42, 6.423], [2.42, 7.739, 7.562], [3.538, 8.081, 9.88], [0.144, 0.934, 12.888], [0.581, 3.393, 9.595], [6.16, 5.846, 10.032], [6.4, 3.985, 6.97], [5.502, 10.021, 10.497], [2.623, 1.573, 11.938], [9.155, 0.177, 15.461], [7.18, 6.887, 6.117], [9.618, 8.591, 7.475], [4.18, 1.217, 12.113], [2.889, 2.609, 8.486], [0.61, 9.297, 9.849], [0.662, 3.429, 11.22], [7.472, 4.92, 9.643], [6.654, 5.325, 6.027], [0.175, 4.917, 11.638], [2.307, 5.9, 5.766], [6.117, 7.909, 5.386], [4.969, 5.326, 11.05], [0.992, 3.598, 6.96], [4.175, 4.262, 10.115], [8.722, 7.001, 5.557], [9.786, 7.504, 11.532], [6.251, 1.048, 8.534], [8.091, 9.01, 7.84], [5.684, 4.648, 12.34], [3.432, 8.661, 8.412], [2.085, 0.745, 10.652], [1.745, 1.034, 13.201], [0.709, 1.144, 8.407], [7.469, 1.111, 11.043], [4.889, 4.062, 7.539], [9.414, 5.935, 11.418], [2.571, 5.163, 8.24], [4.986, 8.916, 6.011], [1.746, 7.992, 11.836], [1.504, 0.054, 9.317], [10.359, 9.965, 12.26], [0.806, 8.001, 5.519], [0.138, 6.085, 7.184], [6.625, 2.439, 6.389], [9.558, 9.154, 15.332], [0.225, 3.76, 16.99], [8.269, 5.461, 12.502], [10.293, 2.219, 11.93], [8.818, 5.784, 9.899], [3.306, 7.861, 11.454], [2.778, 10.134, 8.405], [0.36, 8.704, 11.366], [1.266, 2.675, 8.295], [3.678, 4.028, 8.606], [6.469, 0.862, 6.909], [3.951, 6.403, 11.691], [4.963, 10.265, 11.99], [7.515, 3.727, 10.756], [7.447, 4.266, 8.169], [7.717, 10.283, 6.853], [4.834, 8.659, 7.618], [3.55, 8.438, 5.325], [6.84, 0.261, 9.874], [1.484, 5.181, 7.014], [7.299, 7.582, 7.603], [2.205, 3.13, 11.703], [7.824, 9.546, 9.326], [9.838, 1.063, 14.292], [5.354, 0.035, 5.984], [4.027, 9.002, 12.337], [2.321, 7.546, 5.947], [0.323, 6.29, 22.201], [7.964, 3.036, 17.391], [3.631, 4.345, 26.624], [6.076, 7.839, 26.672], [5.204, 8.083, 22.855], [6.396, 6.087, 24.86], [7.513, 0.84, 25.14], [2.673, 5.966, 21.409], [3.675, 6.084, 24.664], [0.124, 8.803, 21.859], [7.442, 4.925, 19.304], [8.93, 9.587, 24.663], [7.513, 4.338, 25.146], [8.884, 7.84, 26.62], [3.63, 0.84, 26.615], [2.264, 7.836, 25.141], [6.071, 0.835, 26.665], [1.345, 4.378, 21.357], [4.977, 2.328, 20.521], [5.092, 0.948, 22.721], [3.374, 6.233, 19.162], [8.793, 6.889, 20.559], [8.877, 0.842, 26.616], [2.521, 9.452, 20.945], [9.055, 9.844, 22.566], [10.178, 6.087, 26.249], [9.923, 6.281, 17.859], [2.264, 4.339, 25.146], [4.929, 9.585, 26.243], [6.395, 2.59, 24.857], [1.15, 9.588, 24.862], [6.432, 0.84, 21.175], [5.182, 9.742, 20.837], [6.075, 4.334, 26.675], [7.78, 4.324, 23.099], [8.923, 2.593, 24.663], [4.927, 6.086, 26.251], [2.261, 0.839, 25.144], [3.674, 2.595, 24.665], [8.662, 6.018, 22.422], [7.516, 7.837, 25.145], [3.694, 2.484, 22.552], [1.145, 6.087, 24.854], [7.625, 0.868, 23.005], [4.566, 7.079, 20.537], [9.592, 0.729, 16.986], [6.47, 8.067, 21.029], [8.882, 4.345, 26.621], [3.677, 9.585, 24.659], [1.144, 2.588, 24.854], [2.608, 0.78, 23.062], [5.238, 4.323, 16.079], [2.275, 4.024, 23.071], [7.404, 3.03, 13.416], [8.911, 2.583, 22.53], [2.882, 2.875, 17.28], [10.176, 9.587, 26.25], [4.406, 6.26, 22.52], [0.826, 7.835, 26.671], [0.82, 0.839, 26.673], [4.926, 2.588, 26.25], [7.979, 7.879, 22.955], [0.824, 4.335, 26.672], [9.9, 4.102, 21.669], [3.633, 7.838, 26.614], [3.95, 9.74, 22.562], [10.175, 2.588, 26.248], [3.407, 2.942, 19.264], [6.543, 6.039, 21.689], [6.203, 4.198, 20.683], [6.4, 9.586, 24.852], [8.923, 6.09, 24.663], [6.106, 10.376, 13.122], [4.841, 4.263, 22.324], [2.316, 5.674, 17.084], [9.976, 7.607, 16.486], [6.546, 1.436, 14.098], [5.435, 6.754, 14.85], [1.448, 7.372, 19.8], [2.066, 4.548, 19.41], [7.284, 0.909, 18.962], [3.43, 0.801, 18.865], [7.319, 6.036, 16.81], [6.749, 7.716, 19.113], [2.576, 9.836, 19.199], [8.217, 6.587, 18.773], [1.805, 4.105, 16.541], [8.657, 8.291, 17.532], [4.623, 4.564, 19.34], [1.888, 4.03, 14.875], [1.006, 10.048, 18.689], [8.601, 1.704, 18.161], [2.564, 7.946, 22.934], [1.376, 7.604, 21.517], [9.69, 2.206, 19.339], [7.473, 2.641, 21.077], [2.357, 2.591, 20.958], [5.664, 5.934, 16.294], [3.284, 8.528, 18.374], [4.656, 6.614, 17.569], [9.744, 6.542, 15.208], [7.589, 0.59, 15.475], [10.084, 1.017, 22.299], [7.761, 9.739, 21.044], [5.116, 1.908, 14.892], [1.086, 8.061, 16.684]]}, "structure_after_r2SCAN": {"cell_angstrom": [10.5, 10.5, 32.0], "elements": "Si Si O O Si O O Si O Si Si Si O O O O Si Si O O O O Si O O O O O Si O Si O O O O O Si O Si O Si O O O O O O O O O Si O Si Si Si Si O Si O O O O O Si Si O O O O O O Si O O O O O O Hf O O O O O Hf O O Hf O Hf O O Hf O O O Hf Hf O Hf Hf O O Hf O O O O Hf Hf O Hf Hf Hf O O O O Hf O O O O O O O Hf O Hf Hf O O Hf O O O O Hf Hf Hf O Hf O O O O O Tc Nb O O O O O O O Tc Nb Tc O O O O Tc O Tc O O O Tc O O O O O O O O", "tags": "1001111011100101110100101010010110101001110001111110100011100001001110101122122121122222211111211212222112122221212111122211111121222121212111221111111111111111111111111111111111", "positions_angstrom": [[7.261, 4.177, 12.318], [10.06, 7.42, 6.423], [2.42, 7.739, 7.562], [3.608, 8.164, 9.908], [0.103, 0.96, 12.789], [0.593, 3.432, 9.571], [6.18, 5.838, 10.04], [6.4, 3.985, 6.97], [5.609, 10.195, 10.64], [2.605, 1.582, 11.943], [9.449, 0.281, 15.469], [7.18, 6.887, 6.117], [9.618, 8.591, 7.475], [4.15, 1.257, 12.222], [2.889, 2.609, 8.486], [0.632, 9.294, 9.84], [0.674, 3.452, 11.184], [7.48, 4.909, 9.644], [6.654, 5.325, 6.027], [0.196, 4.924, 11.646], [2.307, 5.9, 5.766], [6.117, 7.909, 5.386], [4.98, 5.335, 11.053], [0.992, 3.598, 6.96], [4.171, 4.28, 10.121], [8.722, 7.001, 5.557], [9.86, 7.487, 11.532], [6.251, 1.048, 8.534], [8.091, 9.01, 7.84], [5.702, 4.651, 12.342], [3.432, 8.661, 8.412], [2.115, 0.74, 10.651], [1.684, 1.058, 13.184], [0.709, 1.144, 8.407], [7.76, 1.164, 10.869], [4.889, 4.062, 7.539], [9.437, 5.933, 11.415], [2.571, 5.163, 8.24], [4.986, 8.916, 6.011], [1.827, 8.098, 11.866], [1.514, 0.06, 9.312], [10.334, 9.972, 12.214], [0.806, 8.001, 5.519], [0.138, 6.085, 7.184], [6.625, 2.439, 6.389], [10.183, 9.384, 15.27], [1.338, 4.443, 16.452], [8.29, 5.454, 12.499], [10.282, 2.233, 11.826], [8.831, 5.763, 9.907], [3.389, 7.931, 11.482], [2.778, 10.134, 8.405], [0.405, 8.711, 11.358], [1.266, 2.675, 8.295], [3.678, 4.028, 8.606], [6.469, 0.862, 6.909], [4.007, 6.456, 11.7], [5.021, 10.374, 12.122], [7.513, 3.712, 10.765], [7.447, 4.266, 8.169], [7.717, 10.283, 6.853], [4.834, 8.659, 7.618], [3.55, 8.438, 5.325], [6.894, 0.284, 9.838], [1.484, 5.181, 7.014], [7.299, 7.582, 7.603], [2.203, 3.14, 11.695], [7.801, 9.516, 9.335], [9.71, 1.165, 14.134], [5.354, 0.035, 5.984], [4.156, 9.038, 12.392], [2.321, 7.546, 5.947], [1.304, 6.919, 22.188], [8.53, 3.406, 16.914], [4.598, 4.971, 26.578], [7.043, 8.466, 26.626], [6.162, 8.709, 22.82], [7.363, 6.714, 24.814], [8.48, 1.466, 25.094], [3.648, 6.585, 21.381], [4.642, 6.71, 24.617], [1.116, 9.46, 21.784], [8.439, 5.456, 19.294], [9.897, 10.213, 24.617], [8.481, 4.965, 25.1], [9.851, 8.466, 26.574], [4.597, 1.466, 26.569], [3.232, 8.463, 25.095], [7.038, 1.461, 26.618], [2.335, 4.994, 21.3], [5.944, 2.964, 20.504], [6.053, 1.564, 22.684], [4.366, 6.866, 19.094], [9.796, 7.486, 20.532], [9.845, 1.468, 26.57], [3.513, 10.096, 20.855], [9.999, 10.475, 22.508], [11.145, 6.713, 26.203], [10.945, 6.787, 17.847], [3.232, 4.965, 25.1], [5.896, 10.211, 26.197], [7.362, 3.216, 24.811], [2.117, 10.214, 24.816], [7.385, 1.467, 21.127], [6.144, 10.366, 20.796], [7.042, 4.961, 26.629], [8.733, 4.942, 23.032], [9.89, 3.219, 24.617], [5.894, 6.712, 26.205], [3.228, 1.466, 25.098], [4.641, 3.222, 24.619], [9.608, 6.644, 22.377], [8.483, 8.463, 25.099], [4.663, 3.109, 22.505], [2.113, 6.713, 24.808], [8.592, 1.484, 22.968], [5.502, 7.75, 20.495], [10.11, 1.055, 16.822], [7.419, 8.696, 20.959], [9.849, 4.971, 26.575], [4.645, 10.211, 24.613], [2.112, 3.214, 24.808], [3.57, 1.403, 23.009], [6.14, 5.159, 15.685], [3.228, 4.638, 23.026], [7.461, 3.012, 13.414], [9.884, 3.206, 22.482], [3.902, 3.573, 17.231], [11.144, 10.213, 26.204], [5.385, 6.879, 22.47], [1.793, 8.461, 26.625], [1.788, 1.466, 26.627], [5.894, 3.214, 26.204], [8.957, 8.507, 22.911], [1.792, 4.962, 26.625], [10.893, 4.718, 21.633], [4.601, 8.464, 26.568], [4.918, 10.367, 22.514], [11.143, 3.214, 26.202], [4.391, 3.597, 19.211], [7.488, 6.673, 21.649], [7.192, 4.796, 20.669], [7.368, 10.212, 24.806], [9.891, 6.716, 24.617], [6.183, 10.573, 13.234], [5.818, 4.882, 22.33], [3.338, 6.362, 17.052], [10.971, 8.052, 16.457], [6.809, 1.462, 14.353], [6.658, 7.738, 14.925], [2.406, 7.951, 19.764], [3.054, 5.184, 19.359], [8.019, 1.568, 18.908], [4.456, 1.432, 18.804], [8.329, 6.49, 16.798], [7.711, 8.237, 19.089], [3.563, 10.492, 19.116], [9.213, 7.142, 18.753], [2.967, 4.817, 16.33], [9.603, 8.728, 17.559], [5.608, 5.207, 19.345], [3.37, 4.816, 14.714], [1.99, 10.742, 18.634], [9.242, 2.247, 17.88], [3.485, 8.585, 22.901], [2.326, 8.219, 21.478], [10.409, 2.954, 18.844], [8.469, 3.23, 21.031], [3.342, 3.227, 20.899], [6.707, 6.657, 16.2], [4.222, 9.161, 18.292], [5.698, 7.219, 17.536], [11.004, 6.938, 15.196], [7.864, 0.492, 15.706], [11.033, 1.632, 22.206], [8.728, 10.367, 20.976], [5.47, 1.998, 15.251], [1.969, 8.777, 16.648]]}, "run_times": ["melt and quench of 2 cells with the learned potential PET-MAD, 64 runs (178 atoms): 2,289 to 5,426 s each on 4 vCPUs (AMD EPYC, Intel Xeon).", "r²SCAN relaxation, 127 runs (178 atoms): 216 to 880 s each on 16 vCPUs (AMD EPYC, Intel Xeon).", "HSE06 single point, 4 runs (178 atoms): 954 to 1,669 s each on 16 vCPUs (AMD EPYC, Intel Xeon)."]}